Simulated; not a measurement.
{"step": "Ni(Me-amd)2* → Ni(CH3NC(CH3)NCH2)(Me-amd)* + H*", "covered_by": "CH3*, 6 in the cell, or 3.9 a nm²", "abbreviations": {"Me-amd": "N,N'-dimethylacetamidinate, C4H9N2"}, "face": "NiSi(111)", "about": "Part of a network of reactions for the thermal atomic layer deposition of NiSi on itself. The slab was cut from the crystal at rev-vdW-DF2's lattice (a = 5.156, b = 3.364, c = 5.600 Å), and is 8.2 Å thick, with its lowest 57% of atoms held and Ni and Si outermost. In rev-vdW-DF2 it had the lowest surface energy, by only 1 to 3%, of 39 endings of 9 low-index faces that aren't polar, each in its smallest cell, at chemical potentials midway between those of the film's equilibria with its two neighbouring solids. In rev-vdW-DF2's tests of this slab with Cl, CO and an adatom, a finer k-mesh than the energies' moved an energy of adsorption by up to 0.01 eV (0.8%), a wider cell (where the site was the same) by 0.009 eV (0.7%), and more held layers by 0.03 eV (2.3%), where the percentages are of those energies' mean size.", "method": "Plane-wave PAW DFT in our DFT code. rev-vdW-DF2 made the structures and vibrations, from starts that learned potentials proposed, and r²SCAN+rVV10, optB88-vdW and RPBE are single points on those structures. optB88-vdW is close kin to rev-vdW-DF2, so their agreement shows little. RPBE has no dispersion, so it binds large fragments too weakly, to the slab and to each other. A star marks what is adsorbed. Energies are electronic, with no zero-point energy unless they say so. PET-MAD ran with D3 dispersion. The slab is Ni56Si64, with its lowest 68 atoms held, in a cell of 1.54 nm² by 27.5 Å, with a dipole correction. Its k-mesh is 2×2 shifted for structures and 3×3 shifted for energies, which are extrapolated from a Gaussian smearing of 0.2 eV. Each energy had a search for lower electronic states. rev-vdW-DF2's also tested for a magnet, and the other methods have spin only where it found one. In a bond or a structure the slab's atoms are marked (s) and the layer's (l), and z is from the slab's highest atom under the layer alone. Atoms count as bonded within 1.22 times the sum of their covalent radii plus 0.1 Å, and hollows of different stacking aren't told apart. Wavenumbers are with the slab held still, so by the reduced mass the stretch of a bond to one of its atoms is too low, by up to about half where that atom is much the lighter. The layer is held still too, so the stretch of a heavy atom's bond to one of its light atoms can be several times too low. The layer's copies are spectators, and whatever the equation names is added to them. Every structure has that same count, which stay whole on the slab but are arranged anew, and its energy is taken against the layer alone, as its own search arranged it, which needn't be the lowest way. What is added can squeeze the spectators into the rest of a small cell, which can cost more than on a wide face at this coverage. Only a metal atom that is added, bare or in a complex, may bond to spectators, and not if one of its ligands is their like. Any other bond to one counts as another species, and so as another step. Whether such a layer would form, or last at a process's temperature, isn't tested here. Each reactant and product is at its lowest found, in a cell of its own with the whole layer. But Ni(Me-amd)2* was sought by landing the free molecule, so a lower form may lie behind a barrier. A path may pass through such a form, and the values still count from the given one.", "the_layer_alone_in_rev-vdW-DF2": {"copies_by_their_bonds": {"C to 1 Si": 6}}, "search": "The learned potential PET-MAD began 18 scans and 40 guesses with the bonds half made, tried tops in 64 further arrangements of the spectators, and refined the lowest. DFT tried 2 of its lowest paths, and a lower one may exist. Moves between sites, of the spectators too, are taken to be faster than the step.", "known_errors": ["Against 15 barriers of small molecules on Ru, Rh, Ir and NiAl, derived from measurements (three are those of functionals that match molecular beams, one of them RPBE), the mean absolute error was 0.41 eV (46% of the mean size) in rev-vdW-DF2, 0.50 (55%) in r²SCAN+rVV10, 0.35 (39%) in optB88-vdW and 0.16 (18%) in RPBE. On average rev-vdW-DF2 put the 7 from the gas 0.56 eV (77%) too low, the 5 splittings on the surface 0.29 eV (31%) too low and the 3 recombinations 0.28 eV (22%) too high. In rev-vdW-DF2, 29 differences between them of over 0.2 eV (0.87 on average) were 58% off, and 86% had the right sign. So rev-vdW-DF2 missed our pass mark (0.2 eV and 25%, with differences under 50% off and 85% right in sign). RPBE met it. Trends between faces are barely tested. No measured case had a halogen, a precursor or a large ligand, or was on Mo or a silicide.", "In all 26 whole reactions that were checked against tabulated enthalpies (of metal halides, carbonyls and RuO₄), all four methods put the way from the gaseous precursor to the film too far uphill, by a mean 1.6 to 1.9 eV a molecule (47% to 57% of the mean size). Their spread doesn't show this error, and how it's shared among the steps is unknown.", "That check is of clean faces. Among spectators only two values were checked, water's binding among O on Ru and CO's barrier to burning among O on Rh (with 0.44 of a layer, against the measured 0.5), and the mean absolute error was 0.18 eV (20% of the mean size) in rev-vdW-DF2, 0.33 (37%) in r²SCAN+rVV10, 0.18 (21%) in optB88-vdW and 0.27 (30%) in RPBE. These are too few for a pass.", "A lower arrangement may exist. A fragment that is no step's reactant has seldom had such a start.", "Of 161 random states and tops on covered faces, a search twice as long from another seed found one lower by over 0.1 eV for 29 (18%), by 1.12 eV at most, and only a higher one for 25. It found one for 1 of the 2 that had none.", "In 14 random cases with no spin in the narrower cells, VASP's r²SCAN+rVV10 gave the saddles' heights over their two ends within 0.008 eV of this program's on average (1.0% of their mean size), and 0.04 eV at worst."], "outcome": "The top is a saddle that was converged on DFT's forces, with a negative curvature along its mode. DFT relaxations from its two sides gave the structures before and after it. Those could stop at 0.05 eV/Å, so either may be a shelf and no true minimum.", "top_above_the_reactants_eV": {"covered": {"rev-vdW-DF2": 0.94, "r²SCAN+rVV10": 0.85, "optB88-vdW": 1.09, "RPBE": 1.12, "range": "0.27 eV, 27% of their mean size (0.24 eV without RPBE)"}, "clean": {"rev-vdW-DF2": 1.41, "r²SCAN+rVV10": 1.48, "optB88-vdW": 1.42, "RPBE": 1.4}}, "top_above_the_free_molecule_eV": {"covered": {"rev-vdW-DF2": -2.25, "r²SCAN+rVV10": -2.67, "optB88-vdW": -2.3, "RPBE": 1.04, "range": "3.71 eV, 180% of their mean size (0.42 eV without RPBE)", "signs": "differ, but only by RPBE's"}, "clean": {"rev-vdW-DF2": -3.47, "r²SCAN+rVV10": -3.86, "optB88-vdW": -3.54, "RPBE": -0.96}}, "rise_of_the_top_from_the_clean_face_eV": {"rev-vdW-DF2": 1.22, "r²SCAN+rVV10": 1.19, "optB88-vdW": 1.24, "RPBE": 2.0, "range": "0.81 eV, 57% of their mean size (0.05 eV without RPBE)", "signs": "agree"}, "entrance": "PET-MAD pressed the molecule through the layer onto the slab and lifted it off in several ways, and DFT relaxed only the highest point of the lowest one or two, with the height of its centre held and springs that keep its bonds from stretching far, which can raise it. A point whose layer then moved by over 0.8 Å is passed over, so the easiest way in may be lower. It lay 3.8 Å from the slab, and at -0.35 eV against the free molecule in rev-vdW-DF2. So no clear barrier over the gas was seen, but the potential may hide one further in. The layer moved by up to 0.4 Å in that relaxation, so a point further in may lie higher.", "rates": {"about": "By transition-state theory, at kT/h over the highest in free energy of the top and the two sides, with no tunnelling, diffusion or count of equivalent paths. Where two fragments meet, a constant is per site, and is to be multiplied by both coverages. The adsorbate's atoms vibrate harmonically on a rigid slab, with imaginary modes and those under 50 cm⁻¹ raised to that, which understates the entropy of what is loosely bound. They leave out the layer's own vibrations and the entropy of its arrangements. The products apart have no energy here, so no rise to them is counted.", "°C": [200, 300, 400], "forward": {"rev-vdW-DF2_zero_point_change_to_the_top_eV": -0.13, "rev-vdW-DF2_prefactor_over_the_top_at_300_°C_per_s": "2.3e+12", "log10_rate_constant_per_s": {"rev-vdW-DF2": [3.7, 5.2, 6.3], "r²SCAN+rVV10": [4.7, 6.0, 7.0], "optB88-vdW": [2.1, 3.9, 5.2], "RPBE": [1.8, 3.7, 5.0], "range": [2.9, 2.3, 2.0], "range_without_RPBE": [2.6, 2.1, 1.8]}}, "from_the_gas": {"about": "Of an ideal gas that is trapped at every collision, and then either leaves or takes this step, on 15 sites a nm². It assumes a free way to where the path begins, which may be a ready hole in the layer, so the real chance may be orders of magnitude lower.", "collisions_per_site_and_s_at_10_Pa": [5300.0, 4800.0, 4500.0], "log10_chance_per_collision_if_the_way_in_is_free": {"rev-vdW-DF2": [0.0, 0.0, 0.0], "r²SCAN+rVV10": [0.0, 0.0, 0.0], "optB88-vdW": [0.0, 0.0, 0.0], "RPBE": [-21.1, -19.1, -17.7], "range": [21.1, 19.1, 17.7], "range_without_RPBE": [0.0, 0.0, 0.0]}}}, "in_rev-vdW-DF2": {"apart": {"Ni(Me-amd)2*": "Ni to 1 Ni and 3 Si; N to 1 Si (×2)"}, "along_the_path": {"before": {"eV_against_the_top_on_the_structures_mesh": -0.95, "parting_C13–H15_Å": 1.1, "bonded": "Ni to 1 Ni and 3 Si; N to 1 Si (×2)"}, "top": {"eV_against_the_top_on_the_structures_mesh": 0.0, "parting_C13–H15_Å": 1.6, "bonded": "Ni to 1 Ni and 3 Si; N to 1 Si (×2); C to 1 Ni; H to 1 Ni"}, "after": {"eV_against_the_top_on_the_structures_mesh": -0.49, "parting_C13–H15_Å": 2.3, "bonded": "Ni to 1 Ni and 3 Si; N to 1 Si (×2); C to 1 Ni; H to 2 Ni and 1 Si"}}, "at_the_top": {"bonds_to_the_slab_Å": {"Ni1–Si(s)": [2.19, 2.27, 2.47], "Ni1–Ni(s)": [2.67], "N12–Si(s)": [1.82], "C13–Ni(s)": [2.11], "H15–Ni(s)": [1.49], "N27–Si(s)": [1.82]}, "own_bonds_Å": {"Ni1–N6": 1.94, "C2–N6": 1.46, "N6–C7": 1.31, "C7–C8": 1.5, "C7–N12": 1.36, "N12–C13": 1.44, "Ni1–N21": 1.98, "C17–N21": 1.45, "N21–C22": 1.31, "C22–C23": 1.51, "C22–N27": 1.37, "N27–C28": 1.47}, "bader_charge_e": -1.62, "bader_charges_e": {"Ni1": 0.03, "C2": 0.34, "N6": -1.11, "C7": 1.03, "C8": 0.02, "N12": -1.42, "C13": 0.19, "C17": 0.33, "N21": -1.12, "C22": 1.02, "C23": 0.01, "N27": -1.41, "C28": 0.32}, "work_function_eV": {"the_layer_alone": 4.24, "with_it": 3.17}, "wavenumbers_cm-1": "821i 76 81 89 99 102 121 130 149 157 164 171 178 185 192 203 219 240 244 270 278 296 310 335 343 384 387 407 489 516 546 552 559 577 645 672 822 829 862 973 987 997 1004 1029 1036 1072 1078 1088 1105 1110 1127 1135 1147 1170 1188 1324 1349 1349 1367 1374 1389 1402 1409 1423 1425 1427 1430 1432 1434 1438 1443 1454 1455 1542 1562 1980 2864 2886 2897 2899 2937 2942 2947 2948 2949 2965 3003 3009 3012 3032 3043 3054 3058", "to_the_nearest_spectators_Å": ["H14–H(l) 2.04", "H16–H(l) 2.12", "H19–H(l) 2.15"], "structure_Å": "Ni1 0.00 0.00 0.88; C2 1.06 -0.78 3.53; H3 0.39 -0.46 4.35; H4 2.06 -0.97 3.97; H5 0.69 -1.73 3.13; N6 1.12 0.20 2.46; C7 1.81 1.30 2.62; C8 2.35 1.70 3.96; H9 3.01 0.92 4.36; H10 1.52 1.82 4.68; H11 2.92 2.64 3.92; N12 2.02 2.09 1.53; C13 2.54 3.43 1.61; H14 2.11 3.98 2.47; H15 1.35 4.18 0.82; H16 3.63 3.48 1.70; C17 -2.15 0.63 2.74; H18 -3.11 0.90 2.25; H19 -1.48 1.49 2.67; H20 -2.34 0.42 3.81; N21 -1.52 -0.49 2.05; C22 -1.91 -1.70 2.35; C23 -2.99 -1.96 3.37; H24 -2.61 -1.86 4.40; H25 -3.40 -2.97 3.26; H26 -3.81 -1.24 3.25; N27 -1.32 -2.78 1.73; C28 -1.28 -4.03 2.50; H29 -1.06 -3.82 3.56; H30 -0.46 -4.65 2.11; H31 -2.21 -4.62 2.43; Ni(s) -0.47 -1.15 -1.48; Si(s) -1.33 0.98 -0.67; Si(s) 1.50 1.65 -0.16; Si(s) 1.53 -0.83 -0.45; Ni(s) 2.28 4.20 -0.34; Si(s) -1.00 -2.87 -0.05; H(l) 3.37 5.59 2.45; H(l) 4.37 1.53 2.11; H(l) -1.63 3.62 2.37"}}, "run_times": ["a search for a fragment's layers with the learned potential PET-MAD (200 atoms): 7,613 s on 16 vCPUs (AMD EPYC).", "anneals by molecular dynamics, and relaxations with a learned potential, and not DFT (144 atoms): 77 s on one shared H100.", "relaxations with a learned potential, and not DFT (144 atoms): 1 s on one shared H100.", "rev-vdW-DF2 relaxation of a slab in our DFT code, 5 runs (144 atoms): 240 to 628 s each on 16 vCPUs (AMD EPYC, Intel Xeon).", "rev-vdW-DF2 single point on a slab in our DFT code, with a search for lower electronic states, 3 runs (144 to 175 atoms): 77 to 853 s each on 16 vCPUs (AMD EPYC, Intel Xeon).", "a search for a fragment's poses with the learned potential PET-MAD (151 atoms): 2,340 s on 16 vCPUs (Intel Xeon).", "a search for a step's saddles with the learned potential PET-MAD, 2 runs (151 to 175 atoms): 2,033 to 3,327 s each on 16 vCPUs (AMD EPYC, Intel Xeon).", "a search for a fragment's poses among spectators with the learned potential PET-MAD (175 atoms): 2,536 s on 16 vCPUs (AMD EPYC).", "rev-vdW-DF2 search for a saddle and its ends in our DFT code, with the learned potential PET-MAD choosing the steps (175 atoms): 2,058 s on 16 vCPUs (Intel Xeon).", "a run of our DFT code that needed more memory (144 atoms): 935 s on 16 vCPUs (Intel Xeon).", "rev-vdW-DF2 single point on a slab in our DFT code, with a search for lower electronic states (144 atoms): 274 s on 32 vCPUs (AMD EPYC).", "r²SCAN+rVV10 single point on a slab in our DFT code, with a search for lower electronic states, 2 runs (144 to 175 atoms): 352 to 590 s each on 16 vCPUs (AMD EPYC, Intel Xeon).", "optB88-vdW single point on a slab in our DFT code, with a search for lower electronic states, 2 runs (144 to 175 atoms): 161 to 164 s each on 16 vCPUs (Intel Xeon).", "RPBE single point on a slab in our DFT code, with a search for lower electronic states, 2 runs (144 to 175 atoms): 170 to 171 s each on 16 vCPUs (Intel Xeon).", "rev-vdW-DF2 force constants of an adsorbate by finite differences in our DFT code, 6 runs (175 atoms): 826 to 1,469 s each on 16 vCPUs (AMD EPYC, Intel Xeon)."]}